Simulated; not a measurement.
{"material": "amorphous B₀.₈Zn₀.₂O₁.₄ on GaN", "family": "amorphous insulators on GaN and silicon carbide", "design": {"channel": "GaN", "host": "B", "guest": "Zn", "share": 0.2, "nitrogen": 0}, "what": "one periodic stack of amorphous B₀.₈Zn₀.₂O₁.₄ and GaN(0001), with two interfaces", "formula": "Ga120Zn12B48H18N120O93", "method": "Quenched from the melt with the learned potential PET-MAD, and partly relaxed in r²SCAN with the channel's inner planes held. The barriers use this stack's line-up, HSE06 edges for the channel, and dielectric-dependent PBE0 edges for the vibrating glass. The channel is two mirrored halves, whose backs are capped with hydrogen and face each other across a gap.", "check_against_measurements": {"summary": "Barriers for holes were compared with 18 photoemission values from three groups, mostly of simple oxides on GaN. A change of insulator within one group's values was 0.63 eV off, against 1.03 eV for predicting no change, but among the metal oxides alone it was hardly better than predicting no change. Barriers for electrons failed the same check (1.6 eV off, no better than no change), and oxynitrides, the interface's own dipole and the other properties are unchecked.", "properties": {"barrier for holes": {"bar": "missed, with an error in a change of 0.63 eV, where 0.5 was allowed and predicting no change gives 1.03", "least_change_taken_as_resolved": "0.65 eV"}}, "failed": {"barrier for electrons": "an error in a change of 1.63 eV, against a bar of 0.50 and 1.60 for predicting no change"}}, "known_limit": "Against 12 measured cases on GaN and SiC, ten of this method's conduction edges were within about 0.8 eV, as often high as low. MgO's was about 3 eV too low, and that of an oxide of Al and Ti 1.5 eV too high. So a change in the barrier for electrons between insulators was no better than predicting none.", "caveats": ["By our own rule, a cell is partly crystallised if its cations' strongest Bragg peak is over half a perfect crystal's. Glassy ones have 0.15 to 0.4 of it, and some lie between.", "The hybrid's gaps of these glasses can miss those of real films by about 2 eV either way. Silica's is 9.9 eV against a measured 8.9 (Afanas'ev and Stesmans, 2000), and MgO's barriers on GaN are 2.3 eV for holes and 0.1 for electrons, against a measured 1.2 and 2.8 (Supardan and colleagues, 2019)."], "quench_ps": 13.8, "partly_crystallised": false, "strongest_bragg_peak_of_the_cations": 0.166, "barriers_ev": {"electrons": 3.62, "holes": 1.679}, "r2scan_gap_at_one_k_point_ev": 1.152, "largest_force_left_ev_angstrom": 0.086, "structure_from_learned_potential": {"lattice_angstrom": [[9.567, 5.524, 0.0], [-9.567, 5.524, 0.0], [0.0, 0.0, 48.318]], "sites_fractional": [["Ga", 0.0023, 0.4976, 0.5814], ["Ga", 0.1606, 0.8288, 0.5721], ["Ga", 0.9898, 0.9949, 0.5779], ["Ga", 0.1616, 0.3259, 0.582], ["Ga", 0.3261, 0.6609, 0.5814], ["Ga", 0.3303, 0.1579, 0.58], ["Ga", 0.4935, 0.4952, 0.5818], ["Ga", 0.6676, 0.8354, 0.5818], ["Ga", 0.4914, 0.9893, 0.5789], ["Ga", 0.6626, 0.3271, 0.58], ["Ga", 0.8319, 0.6609, 0.5816], ["Ga", 0.8287, 0.1694, 0.5804], ["N", 0.1667, 0.6667, 0.5658], ["N", 0.3306, 0.9951, 0.5656], ["N", 0.165, 0.1598, 0.5676], ["N", 0.3269, 0.4951, 0.5684], ["N", 0.4986, 0.8283, 0.5674], ["N", 0.4949, 0.328, 0.5681], ["N", 0.6641, 0.6634, 0.5694], ["N", 0.8288, 0.003, 0.5662], ["N", 0.6568, 0.1568, 0.567], ["N", 0.8323, 0.4946, 0.5679], ["N", 0.9941, 0.8292, 0.5661], ["N", 0.9984, 0.3282, 0.5668], ["Ga", 0.167, 0.6644, 0.5257], ["Ga", 0.3349, 0.0013, 0.5252], ["Ga", 0.1667, 0.1667, 0.527], ["Ga", 0.3321, 0.499, 0.5276], ["Ga", 0.5003, 0.8326, 0.5271], ["Ga", 0.4997, 0.3332, 0.5272], ["Ga", 0.6661, 0.6664, 0.5279], ["Ga", 0.8319, 0.0009, 0.5265], ["Ga", 0.6662, 0.1655, 0.5267], ["Ga", 0.834, 0.4994, 0.5274], ["Ga", 0.9974, 0.8326, 0.5255], ["Ga", 0.0001, 0.3324, 0.5271], ["N", 0.0, 0.5, 0.5137], ["N", 0.1667, 0.8333, 0.5137], ["N", 0.0, 0.0, 0.5137], ["N", 0.1667, 0.3333, 0.5137], ["N", 0.3333, 0.6667, 0.5137], ["N", 0.3333, 0.1667, 0.5137], ["N", 0.5, 0.5, 0.5137], ["N", 0.6667, 0.8333, 0.5137], ["N", 0.5, 0.0, 0.5137], ["N", 0.6667, 0.3333, 0.5137], ["N", 0.8333, 0.6667, 0.5137], ["N", 0.8333, 0.1667, 0.5137], ["Ga", 0.0, 0.5, 0.4732], ["Ga", 0.1667, 0.8333, 0.4732], ["Ga", 0.0, 0.0, 0.4732], ["Ga", 0.1667, 0.3333, 0.4732], ["Ga", 0.3333, 0.6667, 0.4732], ["Ga", 0.3333, 0.1667, 0.4732], ["Ga", 0.5, 0.5, 0.4732], ["Ga", 0.6667, 0.8333, 0.4732], ["Ga", 0.5, 0.0, 0.4732], ["Ga", 0.6667, 0.3333, 0.4732], ["Ga", 0.8333, 0.6667, 0.4732], ["Ga", 0.8333, 0.1667, 0.4732], ["N", 0.1667, 0.6667, 0.4599], ["N", 0.3333, 1.0, 0.4599], ["N", 0.1667, 0.1667, 0.4599], ["N", 0.3333, 0.5, 0.4599], ["N", 0.5, 0.8333, 0.4599], ["N", 0.5, 0.3333, 0.4599], ["N", 0.6667, 0.6667, 0.4599], ["N", 0.8333, 1.0, 0.4599], ["N", 0.6667, 0.1667, 0.4599], ["N", 0.8333, 0.5, 0.4599], ["N", 0.0, 0.8333, 0.4599], ["N", 1.0, 0.3333, 0.4599], ["Ga", 0.1667, 0.6667, 0.4194], ["Ga", 0.3333, 1.0, 0.4194], ["Ga", 0.1667, 0.1667, 0.4194], ["Ga", 0.3333, 0.5, 0.4194], ["Ga", 0.5, 0.8333, 0.4194], ["Ga", 0.5, 0.3333, 0.4194], ["Ga", 0.6667, 0.6667, 0.4194], ["Ga", 0.8333, 1.0, 0.4194], ["Ga", 0.6667, 0.1667, 0.4194], ["Ga", 0.8333, 0.5, 0.4194], ["Ga", 0.0, 0.8333, 0.4194], ["Ga", 1.0, 0.3333, 0.4194], ["N", 0.0, 0.5, 0.4062], ["N", 0.1667, 0.8333, 0.4062], ["N", 0.0, 0.0, 0.4062], ["N", 0.1667, 0.3333, 0.4062], ["N", 0.3333, 0.6667, 0.4062], ["N", 0.3333, 0.1667, 0.4062], ["N", 0.5, 0.5, 0.4062], ["N", 0.6667, 0.8333, 0.4062], ["N", 0.5, 0.0, 0.4062], ["N", 0.6667, 0.3333, 0.4062], ["N", 0.8333, 0.6667, 0.4062], ["N", 0.8333, 0.1667, 0.4062], ["Ga", 0.0, 0.5, 0.3657], ["Ga", 0.1667, 0.8333, 0.3657], ["Ga", 0.0, 0.0, 0.3657], ["Ga", 0.1667, 0.3333, 0.3657], ["Ga", 0.3333, 0.6667, 0.3657], ["Ga", 0.3333, 0.1667, 0.3657], ["Ga", 0.5, 0.5, 0.3657], ["Ga", 0.6667, 0.8333, 0.3657], ["Ga", 0.5, 0.0, 0.3657], ["Ga", 0.6667, 0.3333, 0.3657], ["Ga", 0.8333, 0.6667, 0.3657], ["Ga", 0.8333, 0.1667, 0.3657], ["N", 0.1667, 0.6667, 0.3524], ["N", 0.3333, 1.0, 0.3524], ["N", 0.1667, 0.1667, 0.3524], ["N", 0.3333, 0.5, 0.3524], ["N", 0.5, 0.8333, 0.3524], ["N", 0.5, 0.3333, 0.3524], ["N", 0.6667, 0.6667, 0.3524], ["N", 0.8333, 1.0, 0.3524], ["N", 0.6667, 0.1667, 0.3524], ["N", 0.8333, 0.5, 0.3524], ["N", 0.0, 0.8333, 0.3524], ["N", 1.0, 0.3333, 0.3524], ["H", 0.3333, 1.0, 0.3313], ["H", 0.1667, 0.1667, 0.3313], ["H", 0.3333, 0.5, 0.3313], ["H", 0.5, 0.8333, 0.3313], ["H", 0.6667, 0.6667, 0.3313], ["H", 0.6667, 0.1667, 0.3313], ["H", 0.8333, 0.5, 0.3313], ["H", 0.0, 0.8333, 0.3313], ["H", 1.0, 0.3333, 0.3313], ["Ga", 0.9994, 0.4979, 0.9991], ["Ga", 0.1664, 0.8361, 0.0028], ["Ga", 0.001, 0.998, 0.0002], ["Ga", 0.1633, 0.3302, 0.0012], ["Ga", 0.3297, 0.6709, 0.0006], ["Ga", 0.3297, 0.1668, 0.9987], ["Ga", 0.503, 0.5013, 0.9993], ["Ga", 0.6674, 0.8389, 0.9987], ["Ga", 0.5018, 1.0, 0.9981], ["Ga", 0.6695, 0.3347, 0.9986], ["Ga", 0.8359, 0.676, 0.9996], ["Ga", 0.8319, 0.1649, 0.0076], ["N", 0.163, 0.6641, 0.0138], ["N", 0.3385, 0.0039, 0.0126], ["N", 0.1641, 0.1661, 0.014], ["N", 0.3325, 0.5017, 0.0112], ["N", 0.4974, 0.8325, 0.0129], ["N", 0.5021, 0.3336, 0.0122], ["N", 0.6646, 0.6711, 0.0127], ["N", 0.8348, 0.9996, 0.0142], ["N", 0.665, 0.1663, 0.0136], ["N", 0.8349, 0.5046, 0.0116], ["N", 0.0015, 0.8357, 0.0151], ["N", 0.9977, 0.3334, 0.0149], ["Ga", 0.166, 0.666, 0.0541], ["Ga", 0.3348, 0.0014, 0.0533], ["Ga", 0.1663, 0.1658, 0.0538], ["Ga", 0.334, 0.5006, 0.0532], ["Ga", 0.5001, 0.8336, 0.0534], ["Ga", 0.5002, 0.333, 0.053], ["Ga", 0.6666, 0.6674, 0.0532], ["Ga", 0.8338, 0.998, 0.0546], ["Ga", 0.6643, 0.1665, 0.0543], ["Ga", 0.8337, 0.5011, 0.0528], ["Ga", 0.9998, 0.8334, 0.0545], ["Ga", 0.0011, 0.3349, 0.055], ["N", 0.0, 0.5, 0.067], ["N", 0.1667, 0.8333, 0.067], ["N", 0.0, 0.0, 0.067], ["N", 0.1667, 0.3333, 0.067], ["N", 0.3333, 0.6667, 0.067], ["N", 0.3333, 0.1667, 0.067], ["N", 0.5, 0.5, 0.067], ["N", 0.6667, 0.8333, 0.067], ["N", 0.5, 0.0, 0.067], ["N", 0.6667, 0.3333, 0.067], ["N", 0.8333, 0.6667, 0.067], ["N", 0.8333, 0.1667, 0.067], ["Ga", 0.0, 0.5, 0.1075], ["Ga", 0.1667, 0.8333, 0.1075], ["Ga", 0.0, 0.0, 0.1075], ["Ga", 0.1667, 0.3333, 0.1075], ["Ga", 0.3333, 0.6667, 0.1075], ["Ga", 0.3333, 0.1667, 0.1075], ["Ga", 0.5, 0.5, 0.1075], ["Ga", 0.6667, 0.8333, 0.1075], ["Ga", 0.5, 0.0, 0.1075], ["Ga", 0.6667, 0.3333, 0.1075], ["Ga", 0.8333, 0.6667, 0.1075], ["Ga", 0.8333, 0.1667, 0.1075], ["N", 0.1667, 0.6667, 0.1208], ["N", 0.3333, 1.0, 0.1208], ["N", 0.1667, 0.1667, 0.1208], ["N", 0.3333, 0.5, 0.1208], ["N", 0.5, 0.8333, 0.1208], ["N", 0.5, 0.3333, 0.1208], ["N", 0.6667, 0.6667, 0.1208], ["N", 0.8333, 1.0, 0.1208], ["N", 0.6667, 0.1667, 0.1208], ["N", 0.8333, 0.5, 0.1208], ["N", 0.0, 0.8333, 0.1208], ["N", 1.0, 0.3333, 0.1208], ["Ga", 0.1667, 0.6667, 0.1613], ["Ga", 0.3333, 1.0, 0.1613], ["Ga", 0.1667, 0.1667, 0.1613], ["Ga", 0.3333, 0.5, 0.1613], ["Ga", 0.5, 0.8333, 0.1613], ["Ga", 0.5, 0.3333, 0.1613], ["Ga", 0.6667, 0.6667, 0.1613], ["Ga", 0.8333, 1.0, 0.1613], ["Ga", 0.6667, 0.1667, 0.1613], ["Ga", 0.8333, 0.5, 0.1613], ["Ga", 0.0, 0.8333, 0.1613], ["Ga", 1.0, 0.3333, 0.1613], ["N", 0.0, 0.5, 0.1745], ["N", 0.1667, 0.8333, 0.1745], ["N", 0.0, 0.0, 0.1745], ["N", 0.1667, 0.3333, 0.1745], ["N", 0.3333, 0.6667, 0.1745], ["N", 0.3333, 0.1667, 0.1745], ["N", 0.5, 0.5, 0.1745], ["N", 0.6667, 0.8333, 0.1745], ["N", 0.5, 0.0, 0.1745], ["N", 0.6667, 0.3333, 0.1745], ["N", 0.8333, 0.6667, 0.1745], ["N", 0.8333, 0.1667, 0.1745], ["Ga", 0.0, 0.5, 0.215], ["Ga", 0.1667, 0.8333, 0.215], ["Ga", 0.0, 0.0, 0.215], ["Ga", 0.1667, 0.3333, 0.215], ["Ga", 0.3333, 0.6667, 0.215], ["Ga", 0.3333, 0.1667, 0.215], ["Ga", 0.5, 0.5, 0.215], ["Ga", 0.6667, 0.8333, 0.215], ["Ga", 0.5, 0.0, 0.215], ["Ga", 0.6667, 0.3333, 0.215], ["Ga", 0.8333, 0.6667, 0.215], ["Ga", 0.8333, 0.1667, 0.215], ["N", 0.1667, 0.6667, 0.2283], ["N", 0.3333, 1.0, 0.2283], ["N", 0.1667, 0.1667, 0.2283], ["N", 0.3333, 0.5, 0.2283], ["N", 0.5, 0.8333, 0.2283], ["N", 0.5, 0.3333, 0.2283], ["N", 0.6667, 0.6667, 0.2283], ["N", 0.8333, 1.0, 0.2283], ["N", 0.6667, 0.1667, 0.2283], ["N", 0.8333, 0.5, 0.2283], ["N", 0.0, 0.8333, 0.2283], ["N", 1.0, 0.3333, 0.2283], ["H", 0.3333, 1.0, 0.2494], ["H", 0.1667, 0.1667, 0.2494], ["H", 0.3333, 0.5, 0.2494], ["H", 0.5, 0.8333, 0.2494], ["H", 0.6667, 0.6667, 0.2494], ["H", 0.6667, 0.1667, 0.2494], ["H", 0.8333, 0.5, 0.2494], ["H", 0.0, 0.8333, 0.2494], ["H", 1.0, 0.3333, 0.2494], ["O", 0.7726, 0.9893, 0.8034], ["B", 0.1856, 0.1769, 0.8337], ["Zn", 0.5247, 0.4275, 0.8431], ["O", 0.1417, 0.272, 0.6192], ["O", 0.3307, 0.2396, 0.8405], ["O", 0.7719, 0.4153, 0.8157], ["B", 0.6928, 0.3233, 0.9362], ["B", 0.3852, 0.172, 0.8568], ["O", 0.8601, 0.0775, 0.7589], ["O", 0.3105, 0.0792, 0.7777], ["O", 0.0571, 0.8784, 0.8797], ["O", 0.9085, 0.8606, 0.7317], ["O", 0.2967, 0.6288, 0.9139], ["Zn", 0.9948, 0.1467, 0.6786], ["Zn", 0.4194, 0.1817, 0.7471], ["B", 0.8847, 0.4549, 0.8316], ["B", 0.394, 0.7096, 0.6778], ["Zn", 0.2771, 0.3535, 0.6489], ["B", 0.3487, 0.6604, 0.9399], ["O", 0.2829, 0.8499, 0.7699], ["O", 0.8772, 0.689, 0.6661], ["O", 0.1161, 0.3074, 0.9641], ["O", 0.9864, 0.423, 0.8231], ["O", 0.1097, 0.5928, 0.8843], ["B", 0.0608, 0.6545, 0.7105], ["B", 0.1523, 0.9922, 0.8647], ["O", 0.7526, 0.469, 0.6893], ["B", 0.9076, 0.1474, 0.7348], ["B", 0.0343, 0.3567, 0.9526], ["O", 0.9377, 0.7204, 0.7638], ["O", 0.45, 0.6424, 0.9509], ["O", 0.082, 0.5204, 0.6143], ["O", 0.4554, 0.4448, 0.6664], ["O", 0.1769, 0.9511, 0.6947], ["B", 0.5301, 0.4959, 0.6424], ["O", 0.9857, 0.7289, 0.8104], ["O", 0.9371, 0.8319, 0.9223], ["B", 0.559, 0.5392, 0.8911], ["O", 0.6229, 0.9535, 0.92], ["Zn", 0.6648, 0.3604, 0.8855], ["O", 0.3022, 0.5819, 0.8276], ["B", 0.8456, 0.6057, 0.6887], ["B", 0.4005, 0.8109, 0.6327], ["O", 0.705, 0.9237, 0.876], ["Zn", 0.4861, 0.3486, 0.6987], ["Zn", 0.1248, 0.0812, 0.6336], ["O", 0.859, 0.0222, 0.6545], ["O", 0.1343, 0.726, 0.8453], ["B", 0.9218, 0.7636, 0.7898], ["O", 0.9626, 0.276, 0.9301], ["O", 0.9526, 0.9671, 0.6156], ["O", 0.4292, 0.4854, 0.8781], ["B", 0.049, 0.6201, 0.8626], ["O", 0.13, 0.7195, 0.6851], ["O", 0.1421, 0.7125, 0.7351], ["B", 0.2036, 0.7653, 0.9494], ["B", 0.6945, 0.3439, 0.6739], ["O", 0.6121, 0.9669, 0.7164], ["Zn", 0.0225, 0.3604, 0.6349], ["B", 0.8644, 0.7184, 0.7373], ["B", 0.7091, 0.0062, 0.8979], ["O", 0.295, 0.0474, 0.8688], ["B", 0.6905, 0.4501, 0.7984], ["O", 0.5256, 0.2458, 0.8593], ["O", 0.2292, 0.9044, 0.8127], ["B", 0.6136, 0.9522, 0.9491], ["B", 0.2771, 0.9533, 0.7858], ["O", 0.1757, 0.4515, 0.7148], ["O", 0.2921, 0.078, 0.6172], ["O", 0.7181, 0.8345, 0.7057], ["O", 0.8857, 0.6782, 0.6176], ["O", 0.9156, 0.0633, 0.714], ["O", 0.0258, 0.4466, 0.7744], ["O", 0.1043, 0.0427, 0.844], ["O", 0.7215, 0.6184, 0.7378], ["O", 0.0245, 0.4659, 0.9624], ["B", 0.2716, 0.824, 0.7422], ["O", 0.9893, 0.9774, 0.9625], ["B", 0.2252, 0.0936, 0.693], ["O", 0.1024, 0.349, 0.6705], ["O", 0.2973, 0.1748, 0.9626], ["O", 0.2918, 0.7116, 0.9596], ["O", 0.6559, 0.5282, 0.876], ["O", 0.9408, 0.2784, 0.728], ["B", 0.8379, 0.1004, 0.7857], ["O", 0.8402, 0.724, 0.9639], ["O", 0.2189, 0.8947, 0.6497], ["O", 0.5289, 0.9956, 0.9606], ["B", 0.4009, 0.6849, 0.8384], ["O", 0.789, 0.3311, 0.915], ["O", 0.705, 0.8869, 0.6181], ["O", 0.3808, 0.7043, 0.6173], ["O", 0.7143, 0.8089, 0.8348], ["O", 0.9106, 0.5243, 0.8565], ["O", 0.1348, 0.2451, 0.8201], ["O", 0.5353, 0.3846, 0.7379], ["Zn", 0.1356, 0.1633, 0.9401], ["O", 0.4046, 0.9358, 0.6193], ["B", 0.7814, 0.8753, 0.8109], ["O", 0.7868, 0.3218, 0.6572], ["O", 0.8693, 0.2254, 0.7958], ["B", 0.6562, 0.4854, 0.7488], ["B", 0.5102, 0.9967, 0.7261], ["B", 0.1923, 0.6574, 0.9061], ["B", 0.6018, 0.8476, 0.7067], ["B", 0.3097, 0.9763, 0.6301], ["O", 0.9285, 0.6715, 0.7128], ["O", 0.4806, 0.7292, 0.6988], ["B", 0.8434, 0.9136, 0.7178], ["O", 0.5022, 0.7951, 0.8493], ["O", 0.3715, 0.8844, 0.723], ["O", 0.5332, 0.4935, 0.9615], ["O", 0.3087, 0.1834, 0.7119], ["O", 0.6863, 0.9029, 0.9631], ["B", 0.8096, 0.6488, 0.6408], ["O", 0.1791, 0.3722, 0.8786], ["B", 0.5235, 0.5775, 0.9419], ["O", 0.8454, 0.8257, 0.7937], ["O", 0.3012, 0.3528, 0.9178], ["O", 0.7156, 0.3169, 0.963], ["Zn", 0.152, 0.3951, 0.8414], ["B", 0.1915, 0.4646, 0.6868], ["B", 0.1172, 0.7894, 0.8225], ["O", 0.1762, 0.1429, 0.6708], ["B", 0.8545, 0.2519, 0.9137], ["O", 0.5449, 0.1179, 0.7366], ["Zn", 0.4225, 0.3068, 0.9379], ["O", 0.6533, 0.2963, 0.617], ["O", 0.5831, 0.5997, 0.9167], ["O", 0.1575, 0.8284, 0.9654], ["O", 0.2841, 0.5779, 0.672], ["B", 0.8341, 0.9593, 0.6302], ["O", 0.5845, 0.3218, 0.9231], ["O", 0.4211, 0.8195, 0.6603], ["B", 0.7504, 0.2777, 0.6303], ["O", 0.5601, 0.257, 0.6758], ["B", 0.1743, 0.8534, 0.6772], ["O", 0.4493, 0.4534, 0.6187], ["B", 0.9617, 0.364, 0.7957], ["B", 0.0299, 0.9297, 0.904], ["B", 0.6473, 0.8473, 0.8536], ["O", 0.9935, 0.5023, 0.7129], ["B", 0.9231, 0.8448, 0.9499], ["O", 0.5942, 0.4773, 0.8076], ["B", 0.0362, 0.4118, 0.7202], ["Zn", 0.016, 0.6005, 0.7661], ["O", 0.7224, 0.4562, 0.7706], ["O", 0.8316, 0.2281, 0.6175], ["B", 0.2939, 0.399, 0.892], ["O", 0.0961, 0.0679, 0.9068], ["O", 0.1706, 0.7456, 0.9221], ["O", 0.668, 0.5862, 0.6402], ["O", 0.8054, 0.1449, 0.8951]]}, "structure_after_r2scan": {"lattice_angstrom": [[9.567, 5.524, 0.0], [-9.567, 5.524, 0.0], [0.0, 0.0, 48.318]], "sites_fractional": [["Ga", 0.0105, 0.5002, 0.5801], ["Ga", 0.1634, 0.8334, 0.5725], ["Ga", 0.993, 0.998, 0.5784], ["Ga", 0.1669, 0.3304, 0.5824], ["Ga", 0.315, 0.6526, 0.5853], ["Ga", 0.3337, 0.1618, 0.58], ["Ga", 0.4995, 0.501, 0.5819], ["Ga", 0.6697, 0.8406, 0.583], ["Ga", 0.4948, 0.9906, 0.579], ["Ga", 0.6662, 0.3299, 0.5805], ["Ga", 0.8379, 0.6642, 0.5821], ["Ga", 0.8332, 0.1739, 0.58], ["N", 0.1698, 0.6726, 0.5654], ["N", 0.3343, 0.9989, 0.5657], ["N", 0.1677, 0.1623, 0.5678], ["N", 0.332, 0.4986, 0.5688], ["N", 0.4994, 0.8283, 0.5679], ["N", 0.4993, 0.3319, 0.5683], ["N", 0.6707, 0.6691, 0.57], ["N", 0.8323, 0.0062, 0.5665], ["N", 0.6602, 0.1603, 0.5672], ["N", 0.8375, 0.4971, 0.5683], ["N", 0.9966, 0.8331, 0.5661], ["N", 0.0033, 0.33, 0.566], ["Ga", 0.1682, 0.6657, 0.5257], ["Ga", 0.3353, 0.0015, 0.5254], ["Ga", 0.1669, 0.1672, 0.5272], ["Ga", 0.3327, 0.5003, 0.5282], ["Ga", 0.5001, 0.8319, 0.5279], ["Ga", 0.5002, 0.3338, 0.5274], ["Ga", 0.667, 0.6676, 0.5283], ["Ga", 0.832, 0.0009, 0.5268], ["Ga", 0.6662, 0.1656, 0.5269], ["Ga", 0.8345, 0.4998, 0.5276], ["Ga", 0.9976, 0.833, 0.5257], ["Ga", 0.0009, 0.3323, 0.5267], ["N", 0.0, 0.5, 0.5137], ["N", 0.1667, 0.8333, 0.5137], ["N", 0.0, 0.0, 0.5137], ["N", 0.1667, 0.3333, 0.5137], ["N", 0.3333, 0.6667, 0.5137], ["N", 0.3333, 0.1667, 0.5137], ["N", 0.5, 0.5, 0.5137], ["N", 0.6667, 0.8333, 0.5137], ["N", 0.5, 0.0, 0.5137], ["N", 0.6667, 0.3333, 0.5137], ["N", 0.8333, 0.6667, 0.5137], ["N", 0.8333, 0.1667, 0.5137], ["Ga", 0.0, 0.5, 0.4732], ["Ga", 0.1667, 0.8333, 0.4732], ["Ga", 0.0, 0.0, 0.4732], ["Ga", 0.1667, 0.3333, 0.4732], ["Ga", 0.3333, 0.6667, 0.4732], ["Ga", 0.3333, 0.1667, 0.4732], ["Ga", 0.5, 0.5, 0.4732], ["Ga", 0.6667, 0.8333, 0.4732], ["Ga", 0.5, 0.0, 0.4732], ["Ga", 0.6667, 0.3333, 0.4732], ["Ga", 0.8333, 0.6667, 0.4732], ["Ga", 0.8333, 0.1667, 0.4732], ["N", 0.1667, 0.6667, 0.4599], ["N", 0.3333, 1.0, 0.4599], ["N", 0.1667, 0.1667, 0.4599], ["N", 0.3333, 0.5, 0.4599], ["N", 0.5, 0.8333, 0.4599], ["N", 0.5, 0.3333, 0.4599], ["N", 0.6667, 0.6667, 0.4599], ["N", 0.8333, 1.0, 0.4599], ["N", 0.6667, 0.1667, 0.4599], ["N", 0.8333, 0.5, 0.4599], ["N", 0.0, 0.8333, 0.4599], ["N", 1.0, 0.3333, 0.4599], ["Ga", 0.1667, 0.6667, 0.4194], ["Ga", 0.3333, 1.0, 0.4194], ["Ga", 0.1667, 0.1667, 0.4194], ["Ga", 0.3333, 0.5, 0.4194], ["Ga", 0.5, 0.8333, 0.4194], ["Ga", 0.5, 0.3333, 0.4194], ["Ga", 0.6667, 0.6667, 0.4194], ["Ga", 0.8333, 1.0, 0.4194], ["Ga", 0.6667, 0.1667, 0.4194], ["Ga", 0.8333, 0.5, 0.4194], ["Ga", 0.0, 0.8333, 0.4194], ["Ga", 1.0, 0.3333, 0.4194], ["N", 0.0, 0.5, 0.4062], ["N", 0.1667, 0.8333, 0.4062], ["N", 0.0, 0.0, 0.4062], ["N", 0.1667, 0.3333, 0.4062], ["N", 0.3333, 0.6667, 0.4062], ["N", 0.3333, 0.1667, 0.4062], ["N", 0.5, 0.5, 0.4062], ["N", 0.6667, 0.8333, 0.4062], ["N", 0.5, 0.0, 0.4062], ["N", 0.6667, 0.3333, 0.4062], ["N", 0.8333, 0.6667, 0.4062], ["N", 0.8333, 0.1667, 0.4062], ["Ga", 0.0, 0.5, 0.3657], ["Ga", 0.1667, 0.8333, 0.3657], ["Ga", 0.0, 0.0, 0.3657], ["Ga", 0.1667, 0.3333, 0.3657], ["Ga", 0.3333, 0.6667, 0.3657], ["Ga", 0.3333, 0.1667, 0.3657], ["Ga", 0.5, 0.5, 0.3657], ["Ga", 0.6667, 0.8333, 0.3657], ["Ga", 0.5, 0.0, 0.3657], ["Ga", 0.6667, 0.3333, 0.3657], ["Ga", 0.8333, 0.6667, 0.3657], ["Ga", 0.8333, 0.1667, 0.3657], ["N", 0.1667, 0.6667, 0.3524], ["N", 0.3333, 1.0, 0.3524], ["N", 0.1667, 0.1667, 0.3524], ["N", 0.3333, 0.5, 0.3524], ["N", 0.5, 0.8333, 0.3524], ["N", 0.5, 0.3333, 0.3524], ["N", 0.6667, 0.6667, 0.3524], ["N", 0.8333, 1.0, 0.3524], ["N", 0.6667, 0.1667, 0.3524], ["N", 0.8333, 0.5, 0.3524], ["N", 0.0, 0.8333, 0.3524], ["N", 1.0, 0.3333, 0.3524], ["H", 0.3333, 1.0, 0.3313], ["H", 0.1667, 0.1667, 0.3313], ["H", 0.3333, 0.5, 0.3313], ["H", 0.5, 0.8333, 0.3313], ["H", 0.6667, 0.6667, 0.3313], ["H", 0.6667, 0.1667, 0.3313], ["H", 0.8333, 0.5, 0.3313], ["H", 0.0, 0.8333, 0.3313], ["H", 1.0, 0.3333, 0.3313], ["Ga", 0.9995, 0.499, 0.9997], ["Ga", 0.1657, 0.8344, 0.0026], ["Ga", 0.0006, 0.9973, 0.0004], ["Ga", 0.1603, 0.3288, 0.0012], ["Ga", 0.3298, 0.6704, 0.0004], ["Ga", 0.3284, 0.1663, 0.9987], ["Ga", 0.5024, 0.5013, 0.9994], ["Ga", 0.6686, 0.8402, 0.999], ["Ga", 0.5024, 0.9998, 0.9973], ["Ga", 0.6697, 0.336, 0.9989], ["Ga", 0.8352, 0.6758, 0.9995], ["Ga", 0.8322, 0.1635, 0.0065], ["N", 0.1642, 0.6642, 0.0142], ["N", 0.3382, 0.0029, 0.0122], ["N", 0.1635, 0.1659, 0.0142], ["N", 0.3311, 0.5006, 0.0111], ["N", 0.4975, 0.8328, 0.0128], ["N", 0.5012, 0.3333, 0.0123], ["N", 0.664, 0.6709, 0.0129], ["N", 0.8362, 0.9996, 0.0148], ["N", 0.6654, 0.1664, 0.0131], ["N", 0.8349, 0.5056, 0.012], ["N", 0.0016, 0.835, 0.0152], ["N", 0.9961, 0.3332, 0.0152], ["Ga", 0.1662, 0.6661, 0.0541], ["Ga", 0.3349, 0.0012, 0.0529], ["Ga", 0.1661, 0.1658, 0.0538], ["Ga", 0.3336, 0.5005, 0.053], ["Ga", 0.5, 0.8337, 0.0532], ["Ga", 0.5, 0.3329, 0.0529], ["Ga", 0.6665, 0.6676, 0.0531], ["Ga", 0.8341, 0.9985, 0.0547], ["Ga", 0.6646, 0.1665, 0.0539], ["Ga", 0.8338, 0.5015, 0.0528], ["Ga", 0.9997, 0.8333, 0.0544], ["Ga", 0.0005, 0.3345, 0.0549], ["N", 0.0, 0.5, 0.067], ["N", 0.1667, 0.8333, 0.067], ["N", 0.0, 0.0, 0.067], ["N", 0.1667, 0.3333, 0.067], ["N", 0.3333, 0.6667, 0.067], ["N", 0.3333, 0.1667, 0.067], ["N", 0.5, 0.5, 0.067], ["N", 0.6667, 0.8333, 0.067], ["N", 0.5, 0.0, 0.067], ["N", 0.6667, 0.3333, 0.067], ["N", 0.8333, 0.6667, 0.067], ["N", 0.8333, 0.1667, 0.067], ["Ga", 0.0, 0.5, 0.1075], ["Ga", 0.1667, 0.8333, 0.1075], ["Ga", 0.0, 0.0, 0.1075], ["Ga", 0.1667, 0.3333, 0.1075], ["Ga", 0.3333, 0.6667, 0.1075], ["Ga", 0.3333, 0.1667, 0.1075], ["Ga", 0.5, 0.5, 0.1075], ["Ga", 0.6667, 0.8333, 0.1075], ["Ga", 0.5, 0.0, 0.1075], ["Ga", 0.6667, 0.3333, 0.1075], ["Ga", 0.8333, 0.6667, 0.1075], ["Ga", 0.8333, 0.1667, 0.1075], ["N", 0.1667, 0.6667, 0.1208], ["N", 0.3333, 1.0, 0.1208], ["N", 0.1667, 0.1667, 0.1208], ["N", 0.3333, 0.5, 0.1208], ["N", 0.5, 0.8333, 0.1208], ["N", 0.5, 0.3333, 0.1208], ["N", 0.6667, 0.6667, 0.1208], ["N", 0.8333, 1.0, 0.1208], ["N", 0.6667, 0.1667, 0.1208], ["N", 0.8333, 0.5, 0.1208], ["N", 0.0, 0.8333, 0.1208], ["N", 1.0, 0.3333, 0.1208], ["Ga", 0.1667, 0.6667, 0.1613], ["Ga", 0.3333, 1.0, 0.1613], ["Ga", 0.1667, 0.1667, 0.1613], ["Ga", 0.3333, 0.5, 0.1613], ["Ga", 0.5, 0.8333, 0.1613], ["Ga", 0.5, 0.3333, 0.1613], ["Ga", 0.6667, 0.6667, 0.1613], ["Ga", 0.8333, 1.0, 0.1613], ["Ga", 0.6667, 0.1667, 0.1613], ["Ga", 0.8333, 0.5, 0.1613], ["Ga", 0.0, 0.8333, 0.1613], ["Ga", 1.0, 0.3333, 0.1613], ["N", 0.0, 0.5, 0.1745], ["N", 0.1667, 0.8333, 0.1745], ["N", 0.0, 0.0, 0.1745], ["N", 0.1667, 0.3333, 0.1745], ["N", 0.3333, 0.6667, 0.1745], ["N", 0.3333, 0.1667, 0.1745], ["N", 0.5, 0.5, 0.1745], ["N", 0.6667, 0.8333, 0.1745], ["N", 0.5, 0.0, 0.1745], ["N", 0.6667, 0.3333, 0.1745], ["N", 0.8333, 0.6667, 0.1745], ["N", 0.8333, 0.1667, 0.1745], ["Ga", 0.0, 0.5, 0.215], ["Ga", 0.1667, 0.8333, 0.215], ["Ga", 0.0, 0.0, 0.215], ["Ga", 0.1667, 0.3333, 0.215], ["Ga", 0.3333, 0.6667, 0.215], ["Ga", 0.3333, 0.1667, 0.215], ["Ga", 0.5, 0.5, 0.215], ["Ga", 0.6667, 0.8333, 0.215], ["Ga", 0.5, 0.0, 0.215], ["Ga", 0.6667, 0.3333, 0.215], ["Ga", 0.8333, 0.6667, 0.215], ["Ga", 0.8333, 0.1667, 0.215], ["N", 0.1667, 0.6667, 0.2283], ["N", 0.3333, 1.0, 0.2283], ["N", 0.1667, 0.1667, 0.2283], ["N", 0.3333, 0.5, 0.2283], ["N", 0.5, 0.8333, 0.2283], ["N", 0.5, 0.3333, 0.2283], ["N", 0.6667, 0.6667, 0.2283], ["N", 0.8333, 1.0, 0.2283], ["N", 0.6667, 0.1667, 0.2283], ["N", 0.8333, 0.5, 0.2283], ["N", 0.0, 0.8333, 0.2283], ["N", 1.0, 0.3333, 0.2283], ["H", 0.3333, 1.0, 0.2494], ["H", 0.1667, 0.1667, 0.2494], ["H", 0.3333, 0.5, 0.2494], ["H", 0.5, 0.8333, 0.2494], ["H", 0.6667, 0.6667, 0.2494], ["H", 0.6667, 0.1667, 0.2494], ["H", 0.8333, 0.5, 0.2494], ["H", 0.0, 0.8333, 0.2494], ["H", 1.0, 0.3333, 0.2494], ["O", 0.8318, 0.0442, 0.8083], ["B", 0.1947, 0.2008, 0.8349], ["Zn", 0.5377, 0.4251, 0.8384], ["O", 0.1608, 0.2829, 0.6199], ["O", 0.3404, 0.2549, 0.8403], ["O", 0.8246, 0.4817, 0.8147], ["B", 0.6946, 0.341, 0.9363], ["B", 0.3892, 0.1838, 0.8571], ["O", 0.9095, 0.1191, 0.7622], ["O", 0.3473, 0.1503, 0.7769], ["O", 0.0588, 0.8923, 0.8799], ["O", 0.9404, 0.9072, 0.7328], ["O", 0.3294, 0.6585, 0.9134], ["Zn", 0.0167, 0.1775, 0.6792], ["Zn", 0.4598, 0.2252, 0.746], ["B", 0.9328, 0.516, 0.8321], ["B", 0.4279, 0.7416, 0.6783], ["Zn", 0.2993, 0.3706, 0.6497], ["B", 0.366, 0.6753, 0.9403], ["O", 0.3366, 0.9282, 0.7704], ["O", 0.9068, 0.7304, 0.6656], ["O", 0.0968, 0.2949, 0.9651], ["O", 0.0163, 0.4572, 0.8269], ["O", 0.1725, 0.6466, 0.8786], ["B", 0.0993, 0.7042, 0.7151], ["B", 0.1532, 0.0141, 0.8666], ["O", 0.8193, 0.5136, 0.689], ["B", 0.9472, 0.19, 0.7382], ["B", 0.0226, 0.3533, 0.9536], ["O", 0.9662, 0.7608, 0.7635], ["O", 0.4661, 0.6559, 0.9519], ["O", 0.1273, 0.5249, 0.6092], ["O", 0.4798, 0.4717, 0.6668], ["O", 0.2112, 0.9831, 0.6945], ["B", 0.5539, 0.5203, 0.6428], ["O", 0.049, 0.7905, 0.8079], ["O", 0.9341, 0.8299, 0.9223], ["B", 0.5415, 0.5327, 0.8906], ["O", 0.6451, 0.9625, 0.9205], ["Zn", 0.655, 0.3618, 0.8858], ["O", 0.3301, 0.5951, 0.8322], ["B", 0.8923, 0.6533, 0.6887], ["B", 0.4273, 0.8344, 0.6331], ["O", 0.7466, 0.96, 0.8765], ["Zn", 0.5253, 0.3847, 0.6981], ["Zn", 0.1343, 0.0936, 0.6344], ["O", 0.8841, 0.0599, 0.6532], ["O", 0.197, 0.7989, 0.8439], ["B", 0.9711, 0.8162, 0.7895], ["O", 0.9387, 0.2718, 0.9323], ["O", 0.9619, 0.9744, 0.6164], ["O", 0.4078, 0.4793, 0.881], ["B", 0.1083, 0.6879, 0.8596], ["O", 0.1632, 0.7484, 0.6882], ["O", 0.1775, 0.7726, 0.7387], ["B", 0.1998, 0.756, 0.9494], ["B", 0.7479, 0.3921, 0.6733], ["O", 0.6462, 0.0025, 0.7174], ["Zn", 0.0444, 0.3764, 0.6348], ["B", 0.8985, 0.7649, 0.7377], ["B", 0.7249, 0.028, 0.8981], ["O", 0.2953, 0.072, 0.8722], ["B", 0.7297, 0.4879, 0.7966], ["O", 0.5306, 0.2469, 0.8578], ["O", 0.2809, 0.9842, 0.813], ["B", 0.6256, 0.9627, 0.9491], ["B", 0.323, 0.0275, 0.7857], ["O", 0.2033, 0.4958, 0.7143], ["O", 0.3015, 0.0876, 0.6174], ["O", 0.754, 0.8761, 0.7046], ["O", 0.9047, 0.684, 0.6175], ["O", 0.9435, 0.1075, 0.7155], ["O", 0.0717, 0.5008, 0.7792], ["O", 0.1092, 0.067, 0.8456], ["O", 0.7558, 0.6612, 0.7365], ["O", 0.0281, 0.4708, 0.9632], ["B", 0.3098, 0.8803, 0.744], ["O", 0.9906, 0.9739, 0.9629], ["B", 0.2569, 0.1247, 0.6923], ["O", 0.1305, 0.3816, 0.6707], ["O", 0.2914, 0.1705, 0.9628], ["O", 0.2955, 0.7114, 0.9599], ["O", 0.6345, 0.5229, 0.8735], ["O", 0.9825, 0.3234, 0.7331], ["B", 0.886, 0.1478, 0.7889], ["O", 0.8328, 0.7232, 0.964], ["O", 0.2432, 0.909, 0.6506], ["O", 0.5317, 0.9972, 0.9597], ["B", 0.4337, 0.6853, 0.8445], ["O", 0.8005, 0.3697, 0.9154], ["O", 0.7186, 0.91, 0.6187], ["O", 0.4035, 0.7246, 0.6184], ["O", 0.7547, 0.8438, 0.8353], ["O", 0.9676, 0.6041, 0.8541], ["O", 0.1482, 0.2756, 0.8225], ["O", 0.5749, 0.4271, 0.7366], ["Zn", 0.1283, 0.1622, 0.9403], ["O", 0.4239, 0.954, 0.6192], ["B", 0.8331, 0.9242, 0.8134], ["O", 0.8316, 0.3643, 0.6547], ["O", 0.9011, 0.272, 0.7958], ["B", 0.6953, 0.5287, 0.7471], ["B", 0.5455, 0.0367, 0.7261], ["B", 0.2233, 0.6818, 0.9042], ["B", 0.6348, 0.8844, 0.7069], ["B", 0.3259, 0.9901, 0.6302], ["O", 0.9684, 0.7238, 0.713], ["O", 0.5134, 0.7644, 0.6996], ["B", 0.8747, 0.9574, 0.7183], ["O", 0.5397, 0.7829, 0.8572], ["O", 0.4075, 0.9251, 0.7238], ["O", 0.5305, 0.4911, 0.9617], ["O", 0.3466, 0.219, 0.7097], ["O", 0.7008, 0.9224, 0.965], ["B", 0.8345, 0.6738, 0.641], ["O", 0.1618, 0.3818, 0.8844], ["B", 0.5277, 0.5794, 0.9423], ["O", 0.896, 0.8775, 0.7954], ["O", 0.2892, 0.3529, 0.9216], ["O", 0.7172, 0.3316, 0.963], ["Zn", 0.1613, 0.4181, 0.8466], ["B", 0.2193, 0.5004, 0.6865], ["B", 0.1759, 0.8593, 0.8211], ["O", 0.1964, 0.1671, 0.6708], ["B", 0.8468, 0.273, 0.9141], ["O", 0.584, 0.1621, 0.7352], ["Zn", 0.4168, 0.3049, 0.9383], ["O", 0.6672, 0.3083, 0.6178], ["O", 0.5799, 0.5918, 0.9166], ["O", 0.1464, 0.8123, 0.9656], ["O", 0.3182, 0.6102, 0.6721], ["B", 0.8491, 0.9816, 0.6305], ["O", 0.5771, 0.3176, 0.9232], ["O", 0.4557, 0.8509, 0.6604], ["B", 0.7752, 0.303, 0.6295], ["O", 0.6134, 0.3093, 0.6754], ["B", 0.2057, 0.8797, 0.6786], ["O", 0.4714, 0.4731, 0.6193], ["B", 0.9997, 0.4085, 0.7986], ["B", 0.019, 0.933, 0.9039], ["B", 0.6869, 0.8672, 0.8562], ["O", 0.0275, 0.5511, 0.7227], ["B", 0.9203, 0.8429, 0.9499], ["O", 0.6132, 0.4844, 0.8038], ["B", 0.0716, 0.4561, 0.7245], ["Zn", 0.9967, 0.6004, 0.764], ["O", 0.7688, 0.5007, 0.7684], ["O", 0.855, 0.2546, 0.6159], ["B", 0.2791, 0.4015, 0.896], ["O", 0.069, 0.0701, 0.9068], ["O", 0.1722, 0.7406, 0.9219], ["O", 0.6925, 0.6116, 0.6408], ["O", 0.7856, 0.1705, 0.8949]]}, "definitions": "The barrier for holes is the channel's valence edge less the insulator's, and that for electrons is the insulator's conduction edge less the channel's. By our own rule, the glass's valence edge passes over one filled level for every 20 anions, which in oxides usually puts it 0.2 to 0.7 eV under the highest, and with nitrogen can put it further. Its conduction edge passes over up to as many empty levels that are spread over fewer than ten atoms.", "run_times": ["r²SCAN and HSE06 on the channel's crystal (4 atoms): 11 s on 16 vCPUs (Intel Xeon).", "melt, quench and vibrations of the glass with PET-MAD, 6 runs (132 atoms): 1,327 to 2,971 s each on 4 vCPUs (AMD EPYC, Intel Xeon).", "r²SCAN relaxation of the glass in the DFT code, 6 runs (132 atoms): 280 to 885 s each on 16 vCPUs (Intel Xeon).", "levels of the glass in the DFT code, once with HSE06 and twice with dielectric-dependent PBE0, 6 runs (132 atoms): 388 to 626 s each on 16 vCPUs (Intel Xeon).", "melt and quench of the insulator on the channel with PET-MAD, 10 runs (321 atoms): 849 to 1,729 s each on 16 vCPUs (AMD EPYC, Intel Xeon).", "r²SCAN relaxation of the stack in the DFT code, 10 runs (411 atoms): 554 to 1,565 s each on 16 vCPUs (Intel Xeon)."]}